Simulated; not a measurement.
{"property": "capture of carriers at a defect's level", "host": "α-quartz SiO₂", "formula": "SiO2", "space_group": "P3_221", "defect": "Fe on a site of Si", "symbol": "Fe_Si", "level": "(+1/0)", "series": ["Capture at the levels of Fe_Si in α-quartz SiO₂", "Capture at the (+1/0) level of Fe_Si in α-quartz SiO₂, alone and with a neighbouring defect", "Capture at the (+1/0) level of defects on a site of Si in α-quartz SiO₂", "Capture at the (+1/0) level of Fe on a cation's site, in several hosts"], "method": "Every value is calculated by DFT, and not measured, in our plane-wave PAW DFT code. Each is under its method's name: the screened hybrid HSE06; DD-r²SCAN, which is r²SCAN with a share of 1/ε∞ = 0.417 of unscreened exact exchange; the middle-range hybrid HISS; or plain r²SCAN, whose gap is too narrow. The cell has 144 sites, on r²SCAN's lattice, with one mean-value k-point and smooth cutoffs centred on 510 eV (HSE06 and HISS) and 540 eV (DD-r²SCAN and r²SCAN). Each charge's start came from a search of many sites, shapes and spins in r²SCAN and HSE06. HSE06 relaxed those starts. To find two states that a downhill path joins, one charge's structure is then given the other charge and relaxed. Each method relaxed both states at those spins, and followed each along the line through the minima, with closed shells kept unpolarised. Lower electronic states were searched for at both minima's structures, and not at the other points. The points take a looser SCF tolerance than the default, which moved a test's energy by under 0.2 meV. Where the carrier leaves its orbital on the defect, the difference of the two curves is extended as a straight line. Levels have Kumagai and Oba's correction (Phys. Rev. B 89, 195205), and count from that method's own band edges. The ions beyond the cell are added, as a second vibration that a point charge displaces, to the relaxation energies, Huang–Rhys factors, light, barriers and cross-sections. Cross-sections follow Alkauskas, Yan and Van de Walle (Phys. Rev. B 90, 075202), on each method's anharmonic curves. All take HSE06's electron–phonon coupling with the bands within 26 meV of the edge, uncorrected for the cell's charge, and a point charge's Sommerfeld factor at HSE06's harmonic mean mass. That analysis is by our own code. There is no spin–orbit coupling, dispersion term, vibrational entropy or narrowing of the gap by vibrations.", "lab_check": {"result": "This kind missed most of the marks that were set before it was compared with measurements. Only its levels passed. The figures are HSE06's, mostly for Si, Ge and GaN, and no gate oxide or silicon nitride was checked.", "levels": "Passed in HSE06 and DD-r²SCAN, and missed in the other two. 55 of 57 were found, and missed by 0.13 eV on average (10% of the gap), and by up to 0.67. DD-r²SCAN's missed by 0.13, HISS's by 0.18 and r²SCAN's by 0.28. Differences within a host missed by 0.14 eV, which is 90% of their mean size, though those over 0.2 eV had the right sign in 93% of pairs. The only three in oxides (Ga₂O₃ and ZnO) were all about 0.4 eV too shallow (34 to 71% of their depth). HSE06's gaps of GaN and AlN are 8% too narrow, and the other hybrids' 5 to 16% too wide. Oxides' gaps may be further off.", "relaxation_energies": "Missed. 20 were too large by 0.17 eV on average (53% of the measured mean), as an offset and not a factor, and the other hybrids' were larger still. In GaN about 0.07 eV of that comes from how the measured ones are defined. Changes within a host were good to 28%, and those over 0.1 eV had the right sign in 96% of pairs. Ten phonon energies were 37% too low, largely as they leave out the ions beyond the cell.", "light": "Missed. All 16 energies were too low, by 0.45 eV on average (17%; DD-r²SCAN's missed by 12% and HISS's by 11%) and by up to 1.3 in ZnO, though changes over 0.2 eV within a host all had the right sign. Ten widths in GaN were within 11% on average, but their order was unreliable.", "cross_sections": "Missed badly. 30 of 44 got a value. The 16 that release under three times their relaxation energy were off by a median factor of 10, and by up to 10⁵. The other 14 were off by a median factor of about 6,000, and by up to 10¹⁰ or more, nearly all too low, as were all 7 at attractive centres.", "barriers": "Missed. The cross-sections' own had a value for only 11, which missed by 0.02 eV on average, or as much as their size. Of the 16 classical barriers on the curves, 8 were under 0.1 eV, and the rest were 0.12 to 2.3 eV. So a high barrier or a small cross-section here doesn't show that the real capture is slow."}, "known_error": "A random sample, of 69 levels of 25 defects, was repeated in HSE06 in a cell about twice as large, at one k-point. In gaps over 2 eV the levels moved by 0.3% of the gap on average, the relaxation energies by 1.5% of their mean and the barriers by 5% of theirs. In narrower gaps those were 1.3%, 7% and 27%, the last mostly in a few cases. Cross-sections typically moved under twofold, but at worst by over 10⁵ (in Ge). By the later, fuller set of those repeats, about one in nine distances between the minima, and one in seven Huang–Rhys factors, moved by 10% or more. Searching 26 crossings in all coordinates changed their barriers by about 20% of their mean, and lowered 5 by over 0.1 eV. In a small cell, VASP's HSE06 repeated 172 sums of the two relaxation energies to 0.3% of their mean in the wider gaps, and to 0.5% in the narrower. In one more it ended in another electronic state, and was 55% higher. A barrier that rests on an extended curve is rough. Searching 47 defects again, with three times the random moves, found a state that was over 0.1 eV lower at 5 of their 154 stable charges (3%), all in oxides.", "definitions": "Q is the mass-weighted distance along the straight line from the higher charge's minimum (x = 0) to the lower's (x = 1). A charge's relaxation energy is its energy at the other's structure above its own minimum. Its phonon energy is from the cell's curvature along Q about that minimum, and its Huang–Rhys factor counts the phonons in its relaxation. A barrier on the curves is the least classical energy at which the two states meet, with the carrier at its band's edge. Tunnelling or a crossing off the line can make a real activation energy far lower, and a repulsive centre's field adds to it. Marcus's is (released − λ)²/4λ, for the mean relaxation energy λ, where the two are within twofold. A capture is inverted if it releases more than the final charge's relaxation energy. Light's energies are vertical ones, between the level and that band's edge. They're given where they lie in the gap and both charges keep the carrier on the defect, and don't show that it glows. A width is at half height, for a Gaussian. It takes one vibration along the line for all those in the cell, and so is narrower than they would give wherever soft and stiff ones both take part. A cross-section is for direct capture by many phonons alone, into one final structure, and is the coefficient over √(3kT/m), with the density-of-states mass. It leaves out capture through excited or hydrogen-like states, other vibrations, Auger capture and light, so a real one can be far larger. The carrier is taken to be in its band, though many oxides trap holes by themselves. A host's atom between the sites, with an empty site beside it, has sometimes just swung aside by about 1 Å, with its bonds whole. A small v is a vacancy.", "notes_with_values_in_HSE06_unless_they_name_another_method": ["Some of these results are doubtful; see the notes after them."], "band_gap_eV": {"HSE06": 7.82, "DD-r²SCAN": 10.58, "HISS": 8.97, "r²SCAN": 6.61}, "level_above_valence_band_eV": {"HSE06": 0.53, "DD-r²SCAN": 2.25, "HISS": 0.72, "r²SCAN": 0.38}, "distance_between_the_minima_u½Å": {"HSE06": 2.24, "DD-r²SCAN": 5.05, "HISS": 2.44, "r²SCAN": 2.12}, "longest_move_of_an_atom_Å": {"HSE06": 0.2, "DD-r²SCAN": 0.37, "HISS": 0.23, "r²SCAN": 0.18}, "part_of_each_relaxation_energy_from_ions_beyond_the_cell_eV": 0.33, "states": [{"charge": 1, "net_spin_μB": 3, "structure_in_HSE06": "One Fe lies on a 4-fold site of Si, with 4 O at 1.68 to 1.69 Å.", "relaxation_is_a_rough_one_from_an_extended_curve_in": "HSE06 and r²SCAN", "relaxation_energy_eV": {"HSE06": 0.97, "DD-r²SCAN": 1.72, "HISS": 1.03, "r²SCAN": 0.91}, "phonon_energy_meV": {"HSE06": 34, "DD-r²SCAN": 26, "HISS": 34, "r²SCAN": 33}, "Huang_Rhys_factor": {"HSE06": 21.0, "DD-r²SCAN": 55.0, "HISS": 23.0, "r²SCAN": 20.0}}, {"charge": 0, "net_spin_μB": 4, "relaxation_energy_eV": {"HSE06": 1.19, "DD-r²SCAN": 1.3, "HISS": 1.3, "r²SCAN": 1.06}, "phonon_energy_meV": {"HSE06": 38, "DD-r²SCAN": 26, "HISS": 37, "r²SCAN": 37}, "Huang_Rhys_factor": {"HSE06": 25.0, "DD-r²SCAN": 39.0, "HISS": 29.0, "r²SCAN": 22.0}}], "electron_capture": {"reaction": "Fe_Si(+1) + e⁻ → Fe_Si(0)", "centre": "attractive", "energy_released_eV": {"HSE06": 7.29, "DD-r²SCAN": 8.33, "HISS": 8.26, "r²SCAN": 6.23}, "barrier_rests_on_an_extended_curve_in": "HSE06, DD-r²SCAN, HISS and r²SCAN", "barrier_on_the_curves_eV": {"HSE06": "over 2.5", "DD-r²SCAN": "over 2.5", "HISS": "over 2.5", "r²SCAN": "over 2.5"}, "Marcus's_barrier_eV": {"HSE06": "over 2.5", "DD-r²SCAN": "over 2.5", "HISS": "over 2.5", "r²SCAN": "over 2.5"}, "emitted_light_eV": {"HSE06": 6.1, "DD-r²SCAN": 7.03, "HISS": 6.96, "r²SCAN": 5.16}, "its_width_at_0_K_eV": {"HSE06": 0.65, "HISS": 0.66, "r²SCAN": 0.63}, "absorbed_light_that_frees_the_carrier_eV": {"DD-r²SCAN": 10.05}, "doubts_on_the_cross_section": "In HSE06 the capture releases over three times its relaxation energy, where one vibration gives far too little, and other routes usually take over. The coupling along the line is very weak, as it is where symmetry forbids it, so other vibrations, or a band just past the edge, may carry the capture. An attractive centre often captures much faster through its hydrogen-like states.", "direct_multiphonon_cross_section_at_300_K_cm²": {"HSE06": "under 1e-24", "HISS": "under 1e-24", "r²SCAN": "under 1e-24"}, "in_HSE06": {"coupling_eV_per_u½Å": 0.0026, "coupling_taken_at": "Fe_Si(+1)", "Sommerfeld_factor_at_300_K": 25.0}}, "hole_capture": {"reaction": "Fe_Si(0) + h⁺ → Fe_Si(+1)", "centre": "neutral", "energy_released_eV": {"HSE06": 0.53, "DD-r²SCAN": 2.25, "HISS": 0.72, "r²SCAN": 0.38}, "barrier_rests_on_an_extended_curve_in": "HSE06, DD-r²SCAN and r²SCAN", "barrier_on_the_curves_eV": {"HSE06": 0.06, "DD-r²SCAN": 0.09, "HISS": 0.03, "r²SCAN": 0.08}, "Marcus's_barrier_eV": {"HSE06": 0.07, "DD-r²SCAN": 0.09, "HISS": 0.04, "r²SCAN": 0.09}, "emitted_light_eV": {"DD-r²SCAN": 0.53}, "absorbed_light_that_frees_the_carrier_eV": {"HSE06": 1.72, "DD-r²SCAN": 3.55, "HISS": 2.02, "r²SCAN": 1.44}, "direct_multiphonon_cross_section_at_300_K_cm²": {"HSE06": 8.2e-16, "HISS": 2.4e-15, "r²SCAN": 3.2e-16}, "its_range_among_the_hybrids_in_decades": 0.5, "in_HSE06": {"coupling_eV_per_u½Å": 0.014, "coupling_taken_at": "Fe_Si(+1)", "Sommerfeld_factor_at_300_K": 1.0, "coefficient_at_300_K_cm³_per_s": 4.7e-09, "cross_section_cm²": {"150 K": 1e-15, "450 K": 7.6e-16}, "its_activation_energy_near_300_K_eV": -0.01}}, "agreement_between_methods": {"the_level_lies": {"in the gap's lower half": "HSE06, DD-r²SCAN, HISS and r²SCAN"}, "the_lower_barrier_on_the_curves_is": {"the hole's": "HSE06, DD-r²SCAN, HISS and r²SCAN"}, "the_electron's_capture_is": {"inverted": "HSE06, DD-r²SCAN, HISS and r²SCAN"}, "the_hole's_capture_is": {"not inverted": "HSE06, HISS and r²SCAN", "inverted": "DD-r²SCAN"}, "range_of_λ_among_the_hybrids_as_percent_of_its_mean": 34}, "atoms_in_HSE06": {"orbital_that_takes_the_carrier": "By Löwdin's projections at x = 0.5 and one k-point, which can make like atoms differ, it has 31% on Fe1 (mostly d), 24% on O2 (mostly p) and 24% on O1 (mostly p), and 1% on the half of the atoms that is furthest from the defect.", "columns": "atom | place at x = 0, in Å from the defect's middle | move to x = 1, in Å | moments at x = 0 and 1, in μB | Bader charges likewise", "nearest_atoms": ["Fe1 | 0.00 0.00 0.00 | 0.00 0.00 0.01 | 2.54 3.37 | 2.03 2.02", "O1 | 0.00 -1.15 -1.23 | 0.09 0.08 -0.15 | 0.06 0.14 | -1.12 -1.35", "O2 | -0.98 -0.58 1.24 | 0.01 0.12 0.16 | 0.06 0.14 | -1.12 -1.35", "O3 | -0.74 1.38 -0.64 | -0.08 0.03 0.04 | 0.15 0.12 | -1.20 -1.34", "O4 | 1.57 0.07 0.64 | 0.06 -0.04 -0.03 | 0.14 0.12 | -1.20 -1.33", "Si1 | -2.53 -0.27 1.82 | 0.04 0.03 0.06 | 0.01 0.02 | 3.34 3.34", "Si2 | 1.05 -2.33 -1.80 | -0.01 0.05 -0.06 | 0.01 0.02 | 3.34 3.34", "Si3 | 2.57 -0.40 1.88 | -0.02 0.00 -0.02 | 0.02 0.02 | 3.34 3.34", "Si4 | -1.64 2.04 -1.88 | 0.01 -0.01 0.02 | 0.02 0.02 | 3.34 3.34", "O5 | -2.40 0.86 2.94 | -0.11 0.04 0.09 | 0.00 0.01 | -1.66 -1.67"]}, "curves_in_HSE06": {"columns": "x | Q in u½Å | the cell's energy in eV above its own minimum, of Fe_Si(+1) | of Fe_Si(0). Brackets mark a point that the curve leaves out, as one charge's electrons are changing their state there or before it, and a dash one that wasn't obtained.", "points": ["-1.82 | -4.08 | 2.615 | –", "-1.36 | -3.03 | 1.408 | –", "-0.90 | -2.01 | 0.608 | (3.013)", "-0.45 | -1.01 | 0.150 | 1.796", "0.00 | 0.00 | 0.000 | 0.860", "0.25 | 0.56 | 0.043 | 0.486", "0.50 | 1.12 | 0.168 | 0.216", "0.75 | 1.68 | 0.361 | 0.054", "1.00 | 2.24 | (0.599) | 0.000", "1.40 | 3.14 | (0.954) | 0.140", "1.83 | 4.10 | – | 0.597", "2.28 | 5.10 | – | 1.391", "2.76 | 6.19 | – | 2.576"]}, "host_crystal": {"primitive_cell_Å": ["4.9192 0.0000 0.0000", "-2.4596 4.2602 0.0000", "0.0000 0.0000 5.4160"], "supercell_matrix": [[-2, 1, 0], [-2, -3, 0], [2, 1, 2]], "nearest_image_Å": 13, "means_over_directions_in_r²SCAN": {"optical_permittivity": 2.4, "static_permittivity": 4.5, "mean_longitudinal_optical_phonon_meV": 124}, "masses_of_one_band_and_valley_in_HSE06": {"electron": {"density_of_states": 0.49, "harmonic_mean": 0.49}, "hole": {"density_of_states": 4.2, "harmonic_mean": 3.0}}}, "notes_on_the_results": {"notes_with_values_in_HSE06_unless_they_name_another_method": ["In DD-r²SCAN an atom ended over 0.25 Å from its start, so the values are for another structure than HSE06's.", "In DD-r²SCAN the carrier changes its orbital on the defect between the minima. The curves keep to one orbital, so barriers beyond that change are less sure.", "A level that involves a strongly relaxed state can depend on the cell. "]}, "run_times": ["HSE06 relaxation and search for lower electronic states in our DFT code, 3 runs (144 atoms): 24 to 32 s each on one H100.", "HSE06 in our DFT code: both charges' relaxations, the points of both curves, and the searches for lower electronic states (144 atoms): 177 s on one H100.", "HSE06 relaxation of the perfect supercell, and band edges in the primitive cell, in our DFT code (144 atoms): 15 s on one H200.", "HSE06 electron–phonon couplings with the band edges in our DFT code (144 atoms): 143 s on one H100.", "DD-r²SCAN in our DFT code: both charges' relaxations, the points of both curves, and the searches for lower electronic states (144 atoms): 467 s on one H100.", "DD-r²SCAN relaxation of the perfect supercell, and band edges in the primitive cell, in our DFT code (144 atoms): 14 s on one H200.", "HISS in our DFT code: both charges' relaxations, the points of both curves, and the searches for lower electronic states (144 atoms): 226 s on one H100.", "HISS relaxation of the perfect supercell, and band edges in the primitive cell, in our DFT code (144 atoms): 24 s on one H200.", "r²SCAN in our DFT code: both charges' relaxations, the points of both curves, and the searches for lower electronic states (144 atoms): 638 s on 32 vCPUs (AMD EPYC).", "r²SCAN relaxation of the perfect supercell, and band edges in the primitive cell, in our DFT code (144 atoms): 10 s on 32 vCPUs (AMD EPYC)."]}